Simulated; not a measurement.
{"formula": "Y3AlO6", "space_group": "Cmc2_1", "property": "point defect", "of": {"defect": "interstitial H"}, "method": {"name": "r²SCAN supercell at one k-point, searched from several starting structures in PBEsol, corrected for its size, and set against HSE06's band edges", "program": "VASP 6.6.1, with our DFT code for the band edges and the permittivity, and pydefect 0.10.1 for the correction", "known_error": "Hydrogen's levels were 0.07 eV from measured ones on average in eight semiconductors, though in wide gaps it came out deep where a shallow state is also seen; formation energies were 0.5 eV off for Schottky and Frenkel pairs, nearly all in halides, and a like calculation of neutral oxygen vacancies was 0.8 eV off."}, "notes": ["Charges from +1 to −1 were calculated, in a supercell of 80 atoms whose images lie 10.3 Å apart. There, at one mean-value k-point, away from Γ, VASP relaxed eleven defect structures with PBEsol, and then, with r²SCAN, the best at each charge that the defect held. A relaxation stops, often at its first step in the second functional, once it is predicted to gain under 4 meV more in the first or 8 meV in the second, and that gain is counted. One that runs out of steps may have up to 50 meV left. The size correction (after Kumagai and Oba) uses a static permittivity of 12.8 to 13.7 by axis.", "Only its likeliest places were calculated, so a lower one may have been missed. Only the nearest neighbours are listed, so longer bonds may be left out. HSE06 often makes so wide a gap too narrow, by a few tenths of an eV or, in the widest, by over 2 eV, so levels may lie further from one edge or both than is given, and one just inside the true gap may be missed. The edges' error also passes into the formation energies of charged states, and of those with a shallow or localised carrier.", "The remaining notes are on the crystal's structure and ground state.", "The gap in r²SCAN is typically 20 to 30% too narrow, by our tests."], "caution": "The crystal's structure or ground state is in some doubt; see the notes after the results.", "values": {"host_band_gap_eV": 6.08, "stable_charges": [1, -1], "transition_levels": [{"charges": "+1/-1", "above_valence_band_eV": 3.46, "below_conduction_band_eV": 2.61}], "formation_energy_with_fermi_level_at_valence_band_top_eV": {"+1": -1.66, "-1": 5.27}, "formation_energy_with_fermi_level_in_mid_gap_eV": 1.38, "growth_for_these_energies": {"favours_the_defect": "most", "chemical_potentials_from_elements_at_0_K_eV": {"H": -0.71}, "in_equilibrium_with": ["H₂ gas at 1000 K and 1 bar"]}}, "structure": {"cell": {"a": 8.818, "b": 11.051, "c": 5.355}, "sites": [["Y", "4a", 0, 0.1032, 0], ["Y", "8b", 0.1927, 0.3941, 0.0447], ["Al", "4a", 0, 0.3056, 0.5813], ["O", "4a", 0, 0.2864, 0.2539], ["O", "4a", 0, 0.4548, 0.7065], ["O", "8b", 0.153, 0.238, 0.7453], ["O", "8b", 0.1605, 0.0157, 0.2738]], "relaxed_in": "r²SCAN", "starting_structure": "a calculated one from the Materials Project"}, "ground_state": {"method": "r²SCAN", "program": "our DFT code", "energy_above_hull_meV_per_atom": 15, "magnetic_order": "none"}, "notes_on_the_results": {"notes": ["Aligned by the mean electrostatic potential, HSE06's valence-band top lies 0.76 eV below r²SCAN's, and its conduction-band bottom 0.21 eV above r²SCAN's, whose gap is 5.10 eV with the supercell's settings. Unless it is said below, a deep level stays put while those edges move, so its depth changes by that edge's shift.", "The level (+1/−1) takes more than one electron at once (negative U), and there the charge 0 lies 1.33 eV higher.", "At a charge of +1, it has 2 O at 1.13 to 1.30 Å. At a charge of −1, it has 1 Al at 1.75 Å and 2 Y at 2.09 to 2.19 Å.", "With the Fermi level at the valence-band top, the formation energy is 3.13 eV at a charge of 0. By these runs that charge is never stable.", "H₂ is taken as no richer than at 1000 K and 1 bar, and all else is at 0 K. Steam and hydrogen's other gaseous compounds are counted only as solids at 0 K, so in a crystal that hydrogen reduces easily the true formation energy is higher. With the Fermi level less than 1.66 eV above the valence-band top, or less than 0.81 eV below the conduction-band bottom, its energy is below zero, so it would form until it had pushed the Fermi level back.", "The remaining notes are on the crystal's structure and ground state.", "Learned potentials relaxed some other structures of this formula and put them higher, and DFT didn't calculate them, so one may still be lower."]}, "run_times": {"this_property": ["Our DFT code, r²SCAN single point (20 atoms, 48 k-points): 19 s on 4 vCPUs (Intel Xeon Platinum 8488C).", "Our DFT code, HSE06 single point with band energies (20 atoms, 36 k-points, bands at 5 k-points): 1.9 min on 16 vCPUs (AMD EPYC).", "Our DFT code, r²SCAN single point with band energies (20 atoms, 90 k-points, bands at 4 k-points): 14 s on 4 vCPUs (AMD EPYC 9R45).", "Our DFT code, r²SCAN DFPT Γ-point phonons, permittivity and Born charges with their ground state (20 atoms, 48 k-points, further k-points of its own for the field's response): 39 s on 16 vCPUs (AMD EPYC).", "pydefect, finite-size charge corrections, 11 runs: 2 to 3 s each on 4 vCPUs (Intel Xeon), summing to 24 s.", "Its runs, timed or not, include those on the perfect crystal, and any on an element, but not those behind its hull of competing phases."]}}